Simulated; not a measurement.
{"material": "amorphous Si₅₃Y₂₄Sr₁₇La₆ oxynitride with 18% N", "family": "silicate glasses and oxynitrides", "design": {"base": "Si", "second": "Sr", "second_percent": 17, "third": "Y", "third_percent": 24, "fourth": "La", "fourth_percent": 6, "nitrogen": 18}, "nominal_atomic_percent": {"La": 2.36, "N": 10.92, "O": 49.73, "Si": 20.86, "Sr": 6.69, "Y": 9.44}, "method": "One cell of this glass, which learned potentials quenched from the melt and DFT then relaxed. One cell's values scatter about the glass's. Springs kept the hot anions from pairing. So fast a quench leaves more disorder than a real glass has, and the composition may really crystallise or unmix. VASP then calculated the cells in r²SCAN+rVV10 at one k-point, without spin. A cell counts as relaxed if no force is over 0.15 eV/Å. A learned potential proposes how the ions follow a strain or a field, and directions in which it slides are pinned. That can leave one cell's modulus a fifth too high. The moduli are Voigt's averages, an upper bound. Neighbours are counted within 1.32 times the cation's usual distance to its three nearest anions, and their means are over the cations. The mean bond length averages each kind of bond's median. The formation energy is from the elements' crystals and molecules, whose runs had their own cutoff and k-meshes, with no correction. The electrons' responses are plain r²SCAN's. The spectrum is of independent electrons on a finer mesh, with the empty bands raised by HSE06's shift. Tauc's line is fitted where α is 30,000 to 200,000 per cm, and no gap is given where it ends well below the cells' lowest transitions. The index is at 633 nm, from ε∞ in a finite field, with that spectrum's dispersion.", "check_against_measurements": {"summary": "Against measurements on dense films and bulk glasses of oxides and oxynitrides, this method's mean error, and its root-mean-square error in a change, were: density 1% low and 5% (45 cases); Young's modulus 18% low and 21% (29 cases); index 1% high and 3% (34 cases); dielectric constant κ 3% low and 37% (76 cases); Tauc gap 13% low and 23% (31 cases, and 1 with no value). Over amorphous materials of all sorts, they were 1% high and 2% for 50 bond lengths, and 1% high and 13% for 53 coordination numbers. No formation energy or thermal conductivity was compared.", "properties": {"density": {"bar": "met", "least_change_taken_as_resolved": "12%"}, "Young's modulus": {"bar": "missed, with an error in a change of 21% (23% among films), against a bar of 11% and 64% for predicting no change", "least_change_taken_as_resolved": "26%"}, "refractive index": {"bar": "missed, with an error in a change of 4.1% among films, against a bar of 3.5% and 19% for predicting no change", "least_change_taken_as_resolved": "7%"}, "dielectric constant κ": {"bar": "missed, with an error in a change of 37% (45% among films), against a bar of 15% and 90% for predicting no change", "least_change_taken_as_resolved": "57%"}, "Tauc gap": {"bar": "missed, with an error in a change of 23%, against a bar of 9% and 39% for predicting no change", "least_change_taken_as_resolved": "26%"}, "mean bond length": {"bar": "missed, with an error in a change of 2.7% among films, against a bar of 2% and 22% for predicting no change", "least_change_taken_as_resolved": "4%"}, "mean coordination number": {"bar": "missed, with an error in a change of 13% (15% among films), against a bar of 10% and 69% for predicting no change", "least_change_taken_as_resolved": "17%"}}}, "atoms_in_the_cell": {"La": 2, "N": 11, "O": 49, "Si": 21, "Sr": 7, "Y": 9}, "density_g_per_cm3": 3.902, "youngs_modulus_gpa": 89.254, "mean_coordination": 5.205, "mean_bond_length_angstrom": 2.141, "formation_energy_ev_per_atom": -2.946, "bulk_modulus_gpa": 78.005, "shear_modulus_gpa": 34.085, "failures": [], "structure_from_the_learned_potential": {"cubic_cell_side_angstrom": 11.129, "positions_angstrom": {"La": [[7.754, 11.11, 10.161], [5.0, 2.201, 7.827]], "N": [[1.185, 4.345, 1.716], [10.097, 7.992, 6.941], [4.813, 4.044, 9.397], [7.791, 7.158, 2.11], [8.717, 10.581, 1.829], [10.215, 5.344, 0.099], [2.731, 10.912, 4.206], [0.155, 5.32, 8.516], [10.672, 8.607, 9.781], [10.969, 2.947, 10.088], [5.626, 10.083, 4.613]], "O": [[3.527, 10.167, 1.804], [6.808, 4.964, 0.777], [10.076, 8.279, 2.937], [2.2, 1.453, 2.304], [3.933, 10.956, 8.574], [0.788, 9.921, 5.695], [4.784, 1.103, 2.705], [10.187, 3.077, 1.986], [8.781, 4.302, 9.22], [0.153, 9.6, 1.076], [8.685, 6.633, 4.662], [2.389, 4.962, 10.432], [8.285, 9.145, 8.652], [5.652, 5.67, 3.084], [3.593, 10.08, 6.426], [6.414, 7.029, 9.844], [10.114, 5.627, 2.824], [2.454, 3.462, 8.3], [2.693, 6.009, 7.943], [0.543, 1.398, 8.01], [2.973, 5.578, 3.824], [9.114, 1.421, 8.682], [3.915, 7.672, 9.973], [0.463, 1.31, 5.07], [2.905, 2.34, 10.647], [0.849, 7.277, 5.233], [7.798, 1.885, 0.389], [3.775, 4.882, 1.459], [6.892, 2.71, 3.337], [5.084, 5.929, 6.282], [0.043, 10.574, 3.304], [5.54, 1.614, 5.243], [5.373, 7.318, 1.101], [3.56, 8.303, 4.442], [4.376, 3.476, 3.772], [1.783, 10.017, 10.076], [8.179, 5.684, 7.093], [6.009, 1.412, 9.648], [7.994, 0.413, 5.383], [1.606, 8.427, 7.543], [9.45, 3.516, 6.578], [10.489, 10.42, 7.776], [6.048, 11.014, 7.106], [1.928, 6.899, 0.809], [5.291, 8.528, 7.703], [5.87, 9.493, 10.887], [6.953, 3.395, 7.557], [1.338, 4.701, 6.15], [10.798, 0.357, 10.468]], "Si": [[9.11, 6.926, 3.114], [2.273, 5.333, 0.913], [10.107, 9.803, 2.264], [5.358, 7.945, 10.679], [8.366, 4.157, 7.627], [0.486, 8.412, 6.331], [0.245, 9.901, 10.603], [10.623, 4.663, 1.575], [4.786, 10.01, 7.569], [1.017, 11.034, 4.516], [1.579, 4.76, 7.769], [5.43, 2.215, 3.698], [10.429, 4.496, 9.794], [9.87, 9.016, 8.309], [10.641, 1.568, 9.265], [3.955, 9.8, 4.85], [6.409, 0.158, 5.488], [4.19, 4.952, 3.01], [3.227, 3.682, 9.792], [3.285, 0.341, 2.698], [6.471, 6.209, 1.703]], "Sr": [[6.863, 4.82, 5.09], [7.453, 8.051, 6.556], [6.383, 9.38, 2.294], [8.687, 7.171, 10.686], [4.04, 0.127, 10.86], [1.576, 3.357, 4.071], [1.805, 8.29, 2.694]], "Y": [[1.677, 7.273, 9.626], [8.548, 1.678, 2.276], [9.808, 1.159, 6.568], [4.932, 6.168, 8.448], [0.987, 2.28, 0.71], [3.052, 6.591, 5.735], [1.726, 10.649, 7.893], [6.861, 3.464, 10.386], [10.315, 5.834, 6.19]]}}, "structure_relaxed_by_dft": {"cubic_cell_side_angstrom": 11.106, "positions_angstrom": {"La": [[7.803, 11.08, 10.215], [5.008, 2.156, 7.824]], "N": [[1.157, 4.33, 1.671], [10.083, 7.977, 6.943], [4.826, 3.995, 9.392], [7.783, 7.132, 2.106], [8.685, 10.515, 1.752], [10.098, 5.306, 0.12], [2.714, 10.905, 4.199], [0.146, 5.301, 8.514], [10.68, 8.596, 9.77], [10.939, 2.94, 10.086], [5.598, 10.078, 4.564]], "O": [[3.485, 10.172, 1.788], [6.744, 4.911, 0.84], [10.076, 8.26, 2.921], [2.162, 1.495, 2.352], [3.962, 10.943, 8.535], [0.775, 9.914, 5.661], [4.759, 1.134, 2.672], [10.163, 3.057, 2.053], [8.749, 4.242, 9.181], [0.198, 9.596, 1.085], [8.665, 6.638, 4.667], [2.406, 4.947, 10.396], [8.288, 9.124, 8.677], [5.605, 5.715, 3.118], [3.594, 10.048, 6.399], [6.428, 6.984, 9.818], [10.109, 5.614, 2.853], [2.457, 3.445, 8.283], [2.693, 5.993, 7.927], [0.561, 1.41, 7.982], [2.917, 5.599, 3.818], [9.101, 1.418, 8.65], [3.929, 7.66, 9.943], [0.454, 1.337, 5.06], [2.893, 2.316, 10.643], [0.839, 7.273, 5.197], [7.783, 1.873, 0.487], [3.752, 4.886, 1.468], [6.874, 2.727, 3.351], [5.064, 5.89, 6.262], [11.084, 10.614, 3.298], [5.484, 1.609, 5.227], [5.368, 7.305, 1.097], [3.542, 8.287, 4.405], [4.354, 3.5, 3.779], [1.815, 10.008, 10.038], [8.171, 5.659, 7.084], [6.048, 1.382, 9.651], [7.973, 0.456, 5.286], [1.616, 8.424, 7.5], [9.447, 3.494, 6.531], [10.472, 10.41, 7.75], [6.075, 10.96, 7.055], [1.897, 6.888, 0.782], [5.276, 8.477, 7.667], [5.904, 9.462, 10.859], [6.933, 3.364, 7.441], [1.324, 4.698, 6.143], [10.788, 0.354, 10.437]], "Si": [[9.098, 6.914, 3.118], [2.256, 5.321, 0.894], [10.091, 9.783, 2.238], [5.373, 7.917, 10.647], [8.348, 4.116, 7.586], [0.48, 8.407, 6.302], [0.284, 9.887, 10.584], [10.573, 4.642, 1.583], [4.797, 9.972, 7.531], [1.005, 11.037, 4.489], [1.57, 4.744, 7.764], [5.398, 2.233, 3.686], [10.381, 4.484, 9.781], [9.871, 9.004, 8.304], [10.628, 1.571, 9.235], [3.936, 9.785, 4.81], [6.389, 0.166, 5.437], [4.15, 4.975, 3.024], [3.232, 3.652, 9.778], [3.254, 0.368, 2.692], [6.445, 6.193, 1.727]], "Sr": [[6.847, 4.801, 5.072], [7.46, 8.018, 6.581], [6.371, 9.352, 2.283], [8.683, 7.217, 10.693], [4.079, 0.12, 10.829], [1.493, 3.391, 4.049], [1.768, 8.218, 2.71]], "Y": [[1.709, 7.289, 9.596], [8.545, 1.633, 2.369], [9.789, 1.159, 6.525], [4.941, 6.116, 8.425], [0.962, 2.233, 0.719], [3.045, 6.608, 5.736], [1.744, 10.649, 7.854], [6.868, 3.434, 10.418], [10.295, 5.823, 6.167]]}}, "run_times": ["melt and quench on the learned potential PET-MAD-S 1.6 (with VASP's single points, to correct its pressure), 6 runs (99 to 104 atoms): 5,600 to 6,620 s each on 4 vCPUs (AMD EPYC).", "r²SCAN+rVV10 relaxation in VASP, 6 runs (99 to 104 atoms): 480 to 1,334 s each on 16 vCPUs (AMD EPYC).", "r²SCAN response to a field in VASP, 4 runs (99 to 104 atoms): 1,636 to 2,183 s each on 16 vCPUs (AMD EPYC, Intel Xeon).", "r²SCAN+rVV10 force constants in VASP, 4 runs (99 to 104 atoms): 671 to 975 s each on 16 vCPUs (AMD EPYC).", "r²SCAN+rVV10 elastic constants in VASP, 6 runs (99 to 104 atoms): 878 to 1,737 s each on 16 vCPUs (AMD EPYC, Intel Xeon).", "HSE06 levels in VASP, 4 runs (99 to 104 atoms): 270 to 319 s each on 16 vCPUs (AMD EPYC, Intel Xeon).", "r²SCAN optical spectrum in VASP, 4 runs (99 to 104 atoms): 535 to 1,151 s each on 16 vCPUs (AMD EPYC)."]}